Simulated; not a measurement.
{"formula": "SrIn2As2", "space_group": "P6_3/mmc", "property": "phonon spectrum", "method": {"name": "harmonic phonons by finite displacements in r²SCAN+rVV10", "program": "The DFT code for the forces and phonopy 4.13 for the interpolation, with our own scripts for the force constants and sums", "known_error": "In our tests on crystals that r²SCAN makes metals without moments, the entropy at 298 K was typically 2% from the measured one and at worst 13% too low (13 crystals), the highest optical frequency at Γ, without any longitudinal shift, typically 4% and at worst 14% (14), and the zone's boundary wasn't tested."}, "notes": ["The force constants are from frozen waves at 4 distinct wavevectors, on a superlattice that is at least 8 Å across. The softest waves were calculated again with more k-points.", "The electrons are smeared by 0.15 eV, which weakens any anomaly that comes from the Fermi surface.", "On a superlattice under 10 Å across the displacements may be off by 5% or more, since it has few of the long waves on which they rest.", "The sums over the modes are given whether or not the crystal survives to each temperature, and leave out anharmonicity, thermal expansion and the electrons' part.", "The k-points can move a metal's low modes far: in our tests a denser mesh raised one by half in one metal, and made a large imaginary one real in another.", "An instability that the Fermi surface causes between the calculated wavevectors could be missed, as could a weak one to a uniform strain.", "The Debye temperature is that of a Debye spectrum with the same mean frequency, and can lie far from the usual one, which rests on the sound waves.", "The dispersion's lines are in the reciprocal axes of the conventional cell, and run from Γ up to the wave that doubles the primitive cell. A point with * is interpolated, which is least sure for the lowest branches, and can make a real mode imaginary. On a superlattice under 10 Å across, a low mode with * can be off by half or more, as one was in our test of HfVGe."], "caution": "Some of these results are doubtful; see the notes after them.", "structure": {"cell": {"a": 4.229, "c": 18.13}, "sites": [["Sr", "2a", 0, 0, 0], ["In", "4f", "1/3", "2/3", 0.1733], ["As", "4f", "1/3", "2/3", 0.6087]], "relaxed_in": "r²SCAN+rVV10", "starting_structure": "a calculated one from the Materials Project"}, "values": {"has_imaginary_modes": false, "highest_frequency_cm-1": 217, "optical_frequencies_at_gamma_cm-1": [32, 32, 49, 49, 56, 56, 67, 86, 98, 98, 99, 99, 133, 142, 159, 177, 179, 179, 180, 180, 182, 182, 182, 182, 186, 212, 212], "frequencies_at_zone_boundary_cm-1": {"A": [21, 21, 21, 21, 38, 38, 53, 53, 53, 53, 98, 98, 98, 98, 111, 111, 165, 165, 179, 179, 179, 179, 182, 182, 182, 182, 190, 190, 212, 212], "M": [52, 53, 62, 63, 65, 67, 70, 84, 87, 92, 101, 103, 104, 111, 145, 151, 155, 157, 162, 166, 170, 176, 179, 182, 183, 186, 195, 195, 216, 217], "L": [56, 56, 58, 58, 68, 68, 74, 74, 94, 94, 104, 104, 104, 104, 148, 148, 156, 156, 164, 164, 174, 174, 180, 180, 185, 185, 195, 195, 216, 216]}, "dispersion_cm-1": {"(ζ, 0, 0)": {"ζ = 0": [0, 0, 0, 32, 32, 49, 49, 56, 56, 67, 86, 98, 98, 99, 99, 133, 142, 159, 177, 179, 179, 180, 180, 182, 182, 182, 182, 186, 211, 212], "ζ = 1/4*": [42, 43, 55, 56, 56, 57, 62, 77, 81, 91, 97, 99, 101, 116, 117, 131, 137, 151, 157, 174, 177, 181, 183, 185, 185, 187, 188, 192, 210, 211], "ζ = 1/2": [52, 53, 62, 63, 65, 67, 70, 84, 87, 92, 101, 103, 104, 111, 145, 151, 155, 157, 162, 166, 170, 176, 179, 182, 183, 186, 195, 195, 216, 217]}, "(ζ, ζ, 0)": {"ζ = 0": [0, 0, 0, 32, 32, 49, 49, 56, 56, 67, 86, 98, 98, 99, 99, 133, 142, 159, 177, 179, 179, 180, 180, 182, 182, 182, 182, 186, 211, 212], "ζ = 1/3*": [61, 61, 63, 63, 77, 84, 84, 87, 91, 98, 101, 102, 126, 126, 132, 132, 150, 150, 160, 160, 165, 165, 189, 190, 190, 193, 193, 198, 213, 213], "ζ = 1/2": [52, 53, 62, 63, 65, 67, 70, 84, 87, 92, 101, 103, 104, 111, 145, 151, 155, 157, 162, 166, 170, 176, 179, 182, 183, 186, 195, 195, 216, 217]}, "(0, 0, ζ)": {"ζ = 0": [0, 0, 0, 32, 32, 49, 49, 56, 56, 67, 86, 98, 98, 99, 99, 133, 142, 159, 177, 179, 179, 180, 180, 182, 182, 182, 182, 186, 211, 212], "ζ = 1/4*": [11, 11, 21, 28, 28, 51, 51, 55, 55, 55, 98, 98, 98, 99, 99, 123, 156, 170, 170, 179, 179, 179, 179, 182, 182, 182, 182, 193, 212, 212], "ζ = 1/2": [21, 21, 21, 21, 38, 38, 53, 53, 53, 53, 98, 98, 98, 98, 111, 111, 165, 165, 179, 179, 179, 179, 182, 182, 182, 182, 190, 190, 212, 212]}}, "density_of_states": {"bin_width_cm-1": 20, "percent_of_modes": [0, 2, 10, 15, 12, 8, 5, 9, 12, 21, 7]}, "mean_frequency_cm-1": 129, "mean_frequency_by_element_cm-1": {"Sr": 113, "In": 114, "As": 154}, "debye_temperature_of_the_mean_frequency_K": 248, "widest_gap_cm-1": 12, "branch_groups": [{"branches": 28, "range_cm-1": [0, 198], "kinetic_energy_percent": {"As": 40, "In": 39, "Sr": 21}}, {"branches": 2, "range_cm-1": [210, 217], "kinetic_energy_percent": {"In": 57, "As": 41}}], "zero_point_energy_meV_per_atom": 24.1, "vibrational_free_energy_meV_per_atom": {"50 K": 23, "100 K": 18, "200 K": -7, "298 K": -43, "600 K": -197, "1000 K": -461}, "vibrational_entropy_J_per_K_mol_atoms": {"50 K": 5.7, "100 K": 15.8, "200 K": 30.4, "298 K": 39.8, "600 K": 56.9, "1000 K": 69.6}, "isochoric_heat_capacity_J_per_K_mol_atoms": {"50 K": 10.2, "100 K": 18.5, "200 K": 23.0, "298 K": 24.0, "600 K": 24.7, "1000 K": 24.9}, "isochoric_specific_heat_at_298_K_J_per_g_K": 0.257, "mean_on_site_force_constant_N_per_m": {"Sr": 72, "In": 109, "As": 115}, "rms_displacement_along_one_axis_at_298_K_Å": {"Sr": 0.101, "In": 0.104, "As": 0.096}, "rms_displacement_along_one_axis_at_0_K_Å": {"Sr": 0.044, "In": 0.041, "As": 0.043}, "rms_displacement_by_axis_at_298_K_Å": {"Sr": {"c": 0.109, "perpendicular to c": 0.097}, "In": {"c": 0.1, "perpendicular to c": 0.105}, "As": {"c": 0.104, "perpendicular to c": 0.091}}}, "ground_state": {"method": "r²SCAN+rVV10", "program": "dft", "energy_above_hull_meV_per_atom": 0, "magnetic_order": "none"}, "notes_on_the_results": {"notes": ["The zone's boundary is listed only where a wave doubles the cell. The softest mode there has 50% of its kinetic energy on In, 31% on As and 19% on Sr, and moves the atoms mostly perpendicular to c.", "It's calculated as a metal, without LO–TO splitting, so if the real crystal has a gap, the top of each band of modes may be too low.", "The remaining notes are on the crystal's structure and ground state.", "Learned potentials relaxed some other structures of this formula and put them higher, and DFT didn't calculate them, so one may still be lower.", "In r²SCAN+rVV10, a gap as narrow as this crystal's is often half the real one, or less."]}, "run_times": {"this_property": ["r²SCAN+rVV10 single point (10 atoms, 400 k-points): 22 s on 4 vCPUs (AMD EPYC).", "r²SCAN+rVV10 single point, 24 runs: from 14 s (10 atoms, 768 k-points) to 2.3 min (20 atoms, 384 k-points) on 16 vCPUs (AMD EPYC), summing to 27 min.", "phonopy, phonon spectrum and thermal properties from given force constants (10 atoms): 2 s on 4 vCPUs (AMD EPYC).", "phonopy, phonon density of states from given force constants (10 atoms): 2 s on 4 vCPUs (AMD EPYC).", "phonopy, phonon dispersion from given force constants (10 atoms): 2 s on 4 vCPUs (AMD EPYC).", "Together these used 7.2 vCPU-hours."]}}